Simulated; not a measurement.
{"reaction": "[Zr(OH)₄(H₂O)₂] + C₃H₇NO₃ ⇌ [Zr(C₃H₆NO₃)(OH)₃(H₂O)₂] + H₂O", "what": "Exchange of hydroxide, oxide or water for C₃H₇NO₃, to give Zr(IV) with 1 × L-serinate, at a net charge of 0", "ligand": {"name": "L-serinate", "as_a_neutral_molecule": "C₃H₇NO₃", "SMILES_without_its_movable_protons,_and_with_its_donors_numbered": "[NH2:1][C@@H](C[O-:4])C([O-:2])=[O:3]"}, "about": "An equilibrium in water at 25 °C and infinite dilution, of the sort that decides what wet etches, cleans and polishes dissolve and keep in solution. A complex here has one central atom, and is given in its lowest form found, with whatever number of bound waters that has. Ions and ligands are crossed to fill series, so many of these species would really precipitate, polymerise or react further, or form too slowly to be seen, and none of that is considered.", "series": ["Exchange of hydroxide, oxide or water for C₃H₇NO₃, to give M(IV) with 1 × L-serinate, at a net charge of 0", "Exchange of hydroxide, oxide or water for L, with a charge of 0, to give Zr(IV) with 1 × L, at a net charge of 0", "Exchange of hydroxide, oxide or water for C₃H₇NO₃, to give Zr(IV) with n × L-serinate, at a net charge of 0", "Exchange of hydroxide, oxide or water for C₃H₇NO₃, to give Zr(IV) with 1 × L-serinate, at a net charge of q"], "method": {"solvent": "There are two models of the water, both inside a continuum. The fuller one gives each solute 12 explicit outer waters, beyond any that are bound to its centre. The other has no outer waters. The continuum has no hydrogen bonds, and hydrates small or highly charged ions too weakly, so without outer waters a reaction that neutralises charge is often too favourable by many powers of ten.", "structures": "The learned potential OrbMol-v2, with a cheap continuum and corrections from DFT, searched the number of bound waters, the donors, the protons' places, the shape and the conformation. The lowest forms were then relaxed in B3LYP-D4 by PySCF, in C-PCM water with SMD's radii, with def2-SVP on H to F, def2-TZVP on heavier atoms (less the main groups' f functions), and diffuse functions on N, chalcogens and halogens. They were ranked by their free energy in ωB97M-V, the main method, less 8 kJ/mol for each bound water, which is our estimate of its gain from outer waters. The lowest was given outer waters, as were any close second and any likely form with one or two more bound waters, which may last only among outer ones. The lowest of those was then taken, by that method and the potential's vibrations, or by DFT's own where those were in doubt. It's used in every method. The model with no outer waters uses the form from which that cluster was begun, which needn't be its own lowest. Except under its clusters, a species is described below as it is with no outer waters.", "outer_waters": "The learned potential searched about 250 arrangements of the outer waters on that form, and B3LYP-D4 relaxed the whole of the likeliest cluster in which the solute keeps its protons and ligands. Its vibrations are from one-sided differences of DFT's forces, less the potential's estimate of their anharmonic error. A solute X has the chemical potential of X(H₂O)₁₂, less that of (H₂O)₁₂ at a twelfth of the liquid's concentration. One minimum so stands for the liquid's many arrangements. Bound waters may come off as it relaxes, which leaves more than 12 outer ones, and those further ones are subtracted at water's own chemical potential. The solute's conformation isn't searched again among the waters, so it may keep an inner hydrogen bond that they would really open. A free ligand, or an ion with only water's ligands, usually has the mean of two or three independent searches. Any CCSD(T) value with outer waters is ωB97M-V's, plus what CCSD(T) changes in the reaction without them, in which each proton is for this counted as H₃O⁺ less H₂O. There is none if a species has another form among the waters.", "free_energies": "All methods share the terms for nuclear motion: a rigid rotor with B3LYP-D4's unscaled harmonic vibrations, from differences of its forces, with Grimme's free-rotor entropy for modes under about 100 cm⁻¹. Small imaginary wavenumbers, which waters' nearly free turns often give, count as real. The terms include the spin's multiplicity and the symmetry number, which for a complex and its clusters is that of its donors on the nearest ideal polyhedron, halved if it's chiral and its ligand isn't. A linear complex has the whole molecule's, if that is larger. Other forms, conformers and orbital degeneracy aren't counted. Solutes are at 1 mol/L, and water is the pure liquid.", "stand_ins": "So it searched again, with a closed-shell element standing in for the centre, for the outer waters of [Zr(OH)₄(H₂O)₂], and for the outer waters of [Zr(C₃H₆NO₃)(OH)₃(H₂O)]. DFT relaxed both results with the real element, and the second was taken if it was clearly lower or a new form.", "energies": "Final energies are single points by PySCF, in the def2-TZVPD basis with density fitting, in SMD's continuum of water at 25 °C, with SMD18's radii for Br and I and at least 2 Å for each metal. Elements past Kr have def2's scalar-relativistic core potentials, and there is no other relativity, no spin–orbit coupling and no counterpoise correction. The second continuum is C-PCM, with 1.2 times the van der Waals radii (1.32 Å for H, and at least 2.4 Å for metals) and no surface tensions. The values in a vacuum are on the same structures. There most ions with two or more negative charges don't bind their last electrons, which only the basis holds in. CCSD(T) is a composite estimate of its basis limit in a vacuum, with ωB97M-V's solvation energy added: Hartree–Fock in quadruple zeta, MP2's correlation extrapolated from triple and quadruple zeta (both by PySCF), and Psi4's DLPNO-CCSD(T) less its local MP2 in triple zeta, with its normal cut-offs, but for a tight one on pairs and looser ones on triples. The bases are jun-cc-pV(n+d)Z for H, B to F and Al to Cl, cc-pwCVnZ for the d block, and aug-cc-pwCVnZ less its highest diffuse shell for the heavier p block, with core potentials from Cu on. The d block's outer cores and the heavier p block's d shells are correlated, and other cores are frozen. On 14 small reactions of ours, the local approximation was 0.014 eV (0.6% of their mean size) from canonical CCSD(T) on average, and at most 0.04 eV (3%), and bound every complex a little too weakly. ", "water": "With outer waters, a water molecule's chemical potential is the step from (H₂O)₁₂ to (H₂O)₁₃, by the means of about 16 searches of each. Without them, it's that of one molecule in the continuum, at 55.34 mol/L.", "properties": "Charges, spins and Wiberg's bond orders are of ωB97M-V's orbitals in SMD, in intrinsic atomic orbitals that are built on the free atoms' Hartree–Fock orbitals. The frontier levels are that calculation's too, where the lowest empty one is often a diffuse state, and the dipole is about the centre of mass.", "tests": "Of 464 species that were searched again with twice the starts, 13 came out over 14 kJ/mol lower with outer waters, which is 2.5 powers of ten in a constant, and 13 as much higher. The largest fall was 25 kJ/mol. Of 925 searches of outer waters on ions that had several, 1 ended over 25 kJ/mol above their middle one, or the lower of two. Such a stray is left out, but wouldn't be noticed in a complex with a ligand, which nearly always has only one. In 189 reactions with no outer waters, ωB97M-V/def2-QZVPPD was 2.9 kJ/mol from the main method on average (4.2% of their free energies' mean size). In 189 reactions with no outer waters, ωB97M-V by Psi4 was 0.9 kJ/mol from the main method on average (1.3% of their free energies' mean size).", "runs": "The runs below include those on rival forms, whose warnings needn't apply to the forms that are used."}, "results": [{"model": "with 12 outer waters", "equation": "[Zr(OH)₄(H₂O)₂] + C₃H₇NO₃ ⇌ [Zr(C₃H₆NO₃)(OH)₃(H₂O)₂] + H₂O", "known_error": "We found too few measured constants of this sort to check it. As a rough guide, this is the check of our binding constants. Against 553 binding constants that were measured, or follow from measured constants, ωB97M-V's values with 12 outer waters were 2.5 powers of ten off on average (50% of their mean size), with a mean error of +1.8.", "scatter": "Independent searches of one solute's outer waters scatter by about 6 kJ/mol, which here is a standard deviation of about 1.3 in the value.", "log₁₀ K of exchange": {"ωB97M-V": 2.6, "PBE0-D3(BJ)": 1.8, "r²SCAN-D4": 0.4}, "agreement": "The 3 methods agree in sign, and span 2.2, or 85% of ωB97M-V's value. They share the structures and the model of the water, whose errors aren't in that spread."}, {"model": "with no outer waters", "equation": "[Zr(OH)₄(H₂O)₂] + C₃H₇NO₃ ⇌ [Zr(C₃H₆NO₃)(OH)₃(H₂O)] + 2 H₂O", "known_error": "We found too few measured constants of this sort to check it. As a rough guide, this is the check of our binding constants. Against 553 binding constants that were measured, or follow from measured constants, ωB97M-V's values with no outer waters were 9.3 powers of ten off on average (185% of their mean size), with a mean error of +9.3.", "log₁₀ K of exchange": {"ωB97M-V": 6.5, "PBE0-D3(BJ)": 7.0, "r²SCAN-D4": 5.6, "LC-ωPBE-D3(BJ)": 7.4, "CCSD(T)": 7.0}, "agreement": "The 5 methods agree in sign, and span 1.8, or 28% of ωB97M-V's value. They share the structures and the model of the water, whose errors aren't in that spread.", "in_another_continuum": {"ωB97M-V in C-PCM": 9.0}}], "free_energy's_parts_kJ_per_mol": {"ωB97M-V energy in a vacuum": -136.6, "ωB97M-V SMD solvation": 96.7, "B3LYP-D4 nuclear motion, with spin and symmetry": 2.7, "total with no outer waters": -37.3, "ωB97M-V change to the model with outer waters": 22.4, "total with 12 outer waters": -14.9}, "species": [{"species": "[Zr(OH)₄(H₂O)₂]", "spin": "singlet", "coordination_number": 6, "shape": "distorted octahedral", "opposite_each_other": ["H₂O and OH", "H₂O and OH", "OH and OH"], "bonds_to_the_centre": [{"donor": "OH", "B3LYP-D4_lengths_Å": [2.015, 2.015, 2.033, 2.061], "ωB97M-V_bond_orders": [0.83, 0.83, 0.79, 0.7]}, {"donor": "H₂O", "B3LYP-D4_lengths_Å": [2.362, 2.386], "ωB97M-V_bond_orders": [0.27, 0.25]}], "ωB97M-V_charges_e": {"Zr": 1.71, "H₂O, on average": 0.15, "OH, on average": -0.51}, "most_positive_proton": {"on": "O", "ωB97M-V_charge_e": 0.434, "B3LYP-D4_bond_length_Å": 0.97}, "ωB97M-V_levels_eV": {"highest filled": -10.62, "lowest empty": 0.563}, "ωB97M-V_dipole_D": 12.21, "ωB97M-V_SMD_solvation_energy_kJ_per_mol": -176.8, "CCSD_T1_diagnostic": 0.0161, "B3LYP-D4_zero_point_energy_kJ_per_mol": 250.1, "symmetry_number": 2, "searched": {"relaxations by the learned potential": 264, "constitutions ranked by DFT": 14, "forms that DFT began to relax": 6}, "other_forms": [{"form": "[Zr(OH)₄(H₂O)]", "spin": "singlet", "shape": "trigonal bipyramidal", "donors": {"OH": 4, "H₂O": 1}, "free_energy_above_it_with_no_outer_waters_kJ_per_mol": {"ωB97M-V": 7.4, "PBE0-D3(BJ)": 0.7, "r²SCAN-D4": 7.3, "LC-ωPBE-D3(BJ)": 3.1}}, {"form": "[Zr(OH)₄(H₂O)₃]", "spin": "singlet", "shape": "capped octahedral", "donors": {"H₂O": 3, "OH": 4}, "free_energy_above_it_with_no_outer_waters_kJ_per_mol": {"ωB97M-V": 27.1, "PBE0-D3(BJ)": 32.0, "r²SCAN-D4": 24.3, "LC-ωPBE-D3(BJ)": 34.2}}], "its_clusters_with_outer_waters": [{"hydrogen_bonds_given_to_the_outer_waters": 7, "hydrogen_bonds_taken_from_them": 5, "ωB97M-V_charge_on_them_e": 0.01, "B3LYP-D4_bonds_to_the_centre_Å": {"OH": [2.018, 2.043, 2.054, 2.1], "H₂O": [2.294, 2.315]}, "ωB97M-V_chemical_potential_less_that_with_no_outer_waters_kJ_per_mol": -18.4}, {"hydrogen_bonds_given_to_the_outer_waters": 7, "hydrogen_bonds_taken_from_them": 4, "ωB97M-V_charge_on_them_e": 0.1, "B3LYP-D4_bonds_to_the_centre_Å": {"OH": [2.018, 2.028, 2.04, 2.074], "H₂O": [2.307, 2.366]}, "ωB97M-V_chemical_potential_less_that_with_no_outer_waters_kJ_per_mol": -4.7}, {"hydrogen_bonds_given_to_the_outer_waters": 8, "hydrogen_bonds_taken_from_them": 7, "ωB97M-V_charge_on_them_e": -0.05, "B3LYP-D4_bonds_to_the_centre_Å": {"OH": [2.003, 2.031, 2.077, 2.115], "H₂O": [2.304, 2.339]}, "ωB97M-V_chemical_potential_less_that_with_no_outer_waters_kJ_per_mol": -9.5}]}, {"species": "C₃H₇NO₃", "spin": "singlet", "the_ligands'_movable_protons_are_on": {"amine N": 1, "alcohol O": 1}, "most_positive_proton": {"on": "O", "ωB97M-V_charge_e": 0.405, "B3LYP-D4_bond_length_Å": 0.97}, "ωB97M-V_most_negative_donor's_charge_e": -0.75, "ωB97M-V_levels_eV": {"highest filled": -9.999, "lowest empty": 0.937}, "ωB97M-V_dipole_D": 13.22, "ωB97M-V_SMD_solvation_energy_kJ_per_mol": -175.7, "CCSD_T1_diagnostic": 0.0145, "B3LYP-D4_zero_point_energy_kJ_per_mol": 299.2, "symmetry_number": 1, "searched": {"relaxations by the learned potential": 352, "constitutions ranked by DFT": 6, "forms that DFT began to relax": 13}, "its_clusters_with_outer_waters": [{"hydrogen_bonds_given_to_the_outer_waters": 4, "hydrogen_bonds_taken_from_them": 5, "ωB97M-V_charge_on_them_e": -0.11, "ωB97M-V_chemical_potential_less_that_with_no_outer_waters_kJ_per_mol": -10.9}, {"hydrogen_bonds_given_to_the_outer_waters": 3, "hydrogen_bonds_taken_from_them": 4, "ωB97M-V_charge_on_them_e": -0.07, "ωB97M-V_chemical_potential_less_that_with_no_outer_waters_kJ_per_mol": -5.3}, {"hydrogen_bonds_given_to_the_outer_waters": 3, "hydrogen_bonds_taken_from_them": 5, "ωB97M-V_charge_on_them_e": -0.07, "ωB97M-V_chemical_potential_less_that_with_no_outer_waters_kJ_per_mol": 4.1}]}, {"species": "[Zr(C₃H₆NO₃)(OH)₃(H₂O)]", "spin": "singlet", "coordination_number": 6, "shape": "distorted octahedral", "opposite_each_other": ["H₂O and OH", "OH and amine N of C₃H₆NO₃", "OH and carboxyl O of C₃H₆NO₃"], "bonds_to_the_centre": [{"donor": "carboxyl O of C₃H₆NO₃", "B3LYP-D4_lengths_Å": [2.162], "ωB97M-V_bond_orders": [0.47]}, {"donor": "amine N of C₃H₆NO₃", "B3LYP-D4_lengths_Å": [2.413], "ωB97M-V_bond_orders": [0.31]}, {"donor": "OH", "B3LYP-D4_lengths_Å": [1.998, 2.005, 2.012], "ωB97M-V_bond_orders": [0.86, 0.86, 0.85]}, {"donor": "H₂O", "B3LYP-D4_lengths_Å": [2.334], "ωB97M-V_bond_orders": [0.29]}], "ωB97M-V_charges_e": {"Zr": 1.7, "C₃H₆NO₃": -0.41, "OH, on average": -0.46, "H₂O": 0.09}, "the_ligands'_movable_protons_are_on": {"alcohol O": 1}, "most_positive_proton": {"on": "O", "ωB97M-V_charge_e": 0.428, "B3LYP-D4_bond_length_Å": 0.97}, "ωB97M-V_levels_eV": {"highest filled": -10.235, "lowest empty": 0.674}, "ωB97M-V_dipole_D": 15.62, "ωB97M-V_SMD_solvation_energy_kJ_per_mol": -194.3, "CCSD_T1_diagnostic": 0.0159, "B3LYP-D4_zero_point_energy_kJ_per_mol": 430.5, "symmetry_number": 1, "searched": {"relaxations by the learned potential": 220, "constitutions ranked by DFT": 32, "forms that DFT began to relax": 9}, "other_forms": [{"form": "[Zr(C₃H₆NO₃)(OH)₃]", "spin": "singlet", "shape": "octahedral", "donors": {"amine N of C₃H₆NO₃": 1, "alcohol OH of C₃H₆NO₃": 1, "carboxyl O of C₃H₆NO₃": 1, "OH": 3}, "the_ligands'_movable_protons_are_on": {"alcohol O, bound to the centre": 1}, "free_energy_above_it_with_no_outer_waters_kJ_per_mol": {"ωB97M-V": -2.3, "PBE0-D3(BJ)": -1.8, "r²SCAN-D4": -0.1, "LC-ωPBE-D3(BJ)": -5.5}}, {"form": "[Zr(C₃H₆NO₃)(OH)₃(H₂O)₂]", "spin": "singlet", "shape": "octahedral", "donors": {"carboxyl O of C₃H₆NO₃": 1, "OH": 3, "H₂O": 2}, "the_ligands'_movable_protons_are_on": {"alcohol O": 1}, "free_energy_above_it_with_no_outer_waters_kJ_per_mol": {"ωB97M-V": 18.6, "PBE0-D3(BJ)": 16.2, "r²SCAN-D4": 10.1, "LC-ωPBE-D3(BJ)": 21.3}}], "B3LYP-D4_harmonic_wavenumbers_cm⁻¹": "48 62 76 104 110 128 136 146 159 170 185 196 212 215 243 255 274 281 319 330 343 353 364 394 431 466 534 556 561 571 590 603 662 820 859 881 926 1001 1046 1074 1135 1164 1224 1268 1313 1364 1378 1430 1467 1590 1614 1662 3050 3094 3112 3278 3482 3548 3799 3800 3831 3840 3849", "B3LYP-D4_atoms_Å": "Zr 0.000 0.000 0.000; N -0.360 1.924 1.411; C -1.131 3.018 0.782; C -0.301 4.279 0.572; O 0.731 4.014 -0.383; C -1.736 2.543 -0.553; O -1.337 1.391 -0.976; O -2.544 3.259 -1.151; H -0.869 1.565 2.222; H 0.531 2.268 1.777; H -1.975 3.305 1.427; H -0.957 5.084 0.207; H 0.138 4.589 1.535; O -1.550 -1.022 0.756; O 1.365 -0.497 1.372; O 0.475 -1.125 -1.599; O 1.534 1.522 -0.882; H 1.349 4.760 -0.418; H -2.473 -0.989 0.470; H 1.807 -0.026 2.091; H 1.018 -0.903 -2.368; H 1.347 2.484 -0.713; H 2.456 1.370 -0.624", "forms_compared_with_outer_waters": {"about": "Each is from its own search, and as DFT left it. Their free energies are by ωB97M-V and the learned potential's vibrations, and are unsure by about 10 kJ/mol. ", "forms": [{"form": "[Zr(C₃H₆NO₃)(OH)₃(H₂O)₂]", "spin": "singlet", "shape": "capped octahedral", "donors": {"amine N of C₃H₆NO₃": 1, "carboxyl O of C₃H₆NO₃": 1, "OH": 3, "H₂O": 2}, "the_ligands'_movable_protons_are_on": {"alcohol O": 1}, "free_energy_kJ_per_mol": 0}, {"form": "[Zr(C₃H₆NO₃)(OH)₃(H₂O)]", "spin": "singlet", "shape": "octahedral", "donors": {"amine N of C₃H₆NO₃": 1, "carboxyl O of C₃H₆NO₃": 1, "OH": 3, "H₂O": 1}, "the_ligands'_movable_protons_are_on": {"alcohol O": 1}, "free_energy_kJ_per_mol": 6}, {"form": "[Zr(C₃H₆NO₃)(OH)₃(H₂O)₂]", "spin": "singlet", "shape": "octahedral", "donors": {"carboxyl O of C₃H₆NO₃": 1, "OH": 3, "H₂O": 2}, "the_ligands'_movable_protons_are_on": {"alcohol O": 1}, "free_energy_kJ_per_mol": 13}, {"form": "[Zr(C₃H₆NO₃)(OH)₃]", "spin": "singlet", "shape": "octahedral", "donors": {"amine N of C₃H₆NO₃": 1, "alcohol OH of C₃H₆NO₃": 1, "carboxyl O of C₃H₆NO₃": 1, "OH": 3}, "the_ligands'_movable_protons_are_on": {"alcohol O, bound to the centre": 1}, "free_energy_kJ_per_mol": 15}]}, "its_clusters_with_outer_waters": [{"its_form_in_this_cluster": {"form": "[Zr(C₃H₆NO₃)(OH)₃(H₂O)₂]", "spin": "singlet", "shape": "capped octahedral", "donors": {"amine N of C₃H₆NO₃": 1, "carboxyl O of C₃H₆NO₃": 1, "OH": 3, "H₂O": 2}, "the_ligands'_movable_protons_are_on": {"alcohol O": 1}}, "hydrogen_bonds_given_to_the_outer_waters": 7, "hydrogen_bonds_taken_from_them": 6, "ωB97M-V_charge_on_them_e": -0.08, "B3LYP-D4_bonds_to_the_centre_Å": {"carboxyl O of C₃H₆NO₃": [2.197], "amine N of C₃H₆NO₃": [2.399], "OH": [2.024, 2.061, 2.093], "H₂O": [2.346, 2.354]}, "ωB97M-V_chemical_potential_less_that_with_no_outer_waters_kJ_per_mol": -10.6}], "the_first_cluster's_B3LYP-D4_atoms_Å": "Zr 0.000 0.000 0.000; N -0.707 1.952 1.201; C -1.172 3.077 0.366; C -0.318 4.332 0.576; O 1.062 4.071 0.331; C -1.199 2.671 -1.115; O -0.710 1.526 -1.412; O -1.678 3.456 -1.952; H -1.459 1.631 1.820; H 0.054 2.252 1.815; H -2.206 3.345 0.631; H -0.674 5.122 -0.103; H -0.452 4.681 1.612; O -1.961 -0.419 0.275; O 0.891 -0.346 1.826; O 0.917 -0.726 -1.735; O 1.800 1.491 -0.206; H 1.565 4.226 1.174; H -2.383 -1.118 -0.273; H 1.276 0.363 2.377; H 1.279 -0.047 -2.324; H 1.608 2.447 -0.034; H 2.623 1.267 0.291; O -0.005 -2.349 0.142; H -0.144 -2.642 1.073; H 0.841 -2.751 -0.152; O -2.178 -1.649 4.473; H -1.798 -1.269 5.279; H -1.409 -2.040 3.988; O 3.147 -1.841 1.511; H 3.068 -2.241 0.617; H 2.290 -1.349 1.623; O 2.344 -3.787 3.326; H 2.426 -4.665 2.922; H 2.730 -3.164 2.663; O -0.925 -2.080 -3.203; H -0.526 -2.929 -3.447; H -0.226 -1.607 -2.677; O -3.046 0.335 2.637; H -2.724 -0.019 1.770; H -2.743 -0.323 3.300; O -0.136 -2.555 2.904; H 0.644 -3.097 3.162; H 0.258 -1.674 2.655; O 2.482 -2.753 -1.032; H 2.024 -1.985 -1.473; H 2.709 -3.388 -1.727; O 4.017 0.735 1.244; H 3.923 -0.249 1.300; H 4.938 0.920 1.008; O -1.515 2.526 -4.548; H -1.567 2.839 -3.612; H -1.143 1.634 -4.480; O -3.057 -2.320 -1.482; H -3.042 -3.211 -1.100; H -2.296 -2.303 -2.116; O 2.383 1.656 3.222; H 2.661 1.402 4.115; H 3.112 1.364 2.623; O 2.268 4.341 2.710; H 2.348 3.387 2.965; H 3.178 4.674 2.680"}], "run_times": ["a search by a learned potential (OrbMol-v2, with a cheap continuum), with single points by B3LYP-D4 in C-PCM water in PySCF, 3 runs (3 to 21 atoms): 18 to 208 s each on 8 vCPUs (AMD EPYC).", "relaxation of the likeliest forms by B3LYP-D4 in C-PCM water, in PySCF, 2 runs (18 to 26 atoms): 296 to 676 s each on 8 vCPUs (AMD EPYC, Intel Xeon).", "a search by a learned potential (OrbMol-v2, with a cheap continuum), with single points and forces by B3LYP-D4 in C-PCM water in PySCF, 2 runs (14 to 21 atoms): 155 to 198 s each on 8 vCPUs (AMD EPYC, Intel Xeon).", "relaxation of the likeliest forms by B3LYP-D4 in C-PCM water, in PySCF, 3 runs (3 to 14 atoms): 17 to 282 s each on 4 vCPUs (AMD EPYC).", "vibrations by B3LYP-D4 in C-PCM water, in PySCF, 3 runs (3 to 14 atoms): 5 to 339 s each on 4 vCPUs (AMD EPYC).", "def2-TZVPD single points in PySCF, in four functionals in SMD water, and in ωB97M-V also in C-PCM and a vacuum, 11 runs (3 to 23 atoms): 11 to 880 s each on 4 vCPUs (AMD EPYC).", "vibrations by B3LYP-D4 in C-PCM water, in PySCF, 5 runs (15 to 26 atoms): 212 to 746 s each on 16 vCPUs (AMD EPYC).", "a search for forms with more bound waters by a learned potential (OrbMol-v2, with a cheap continuum), with single points by B3LYP-D4 in C-PCM water in PySCF, 2 runs (21 to 29 atoms): 81 to 141 s each on 8 vCPUs (AMD EPYC, Intel Xeon).", "a search of outer waters by a learned potential (OrbMol-v2, with a cheap continuum), 10 runs (50 to 62 atoms): 494 to 1,374 s each on 32 vCPUs (AMD EPYC, Intel Xeon).", "relaxation with outer waters by B3LYP-D4 in C-PCM water, in PySCF, 13 runs (50 to 59 atoms): 437 to 1,589 s each on 16 vCPUs (AMD EPYC, Intel Xeon).", "a search of outer waters by a learned potential (OrbMol-v2, with a cheap continuum), with a closed-shell stand-in for the centre, 7 runs (51 to 62 atoms): 748 to 2,086 s each on 32 vCPUs (AMD EPYC, Intel Xeon).", "vibrations with outer waters by B3LYP-D4 in C-PCM water, in PySCF, 15 runs (50 to 62 atoms): 965 to 4,307 s each on 32 vCPUs (AMD EPYC, Intel Xeon).", "def2-TZVPD single points in PySCF, in three functionals in SMD water, 6 runs (50 to 51 atoms): 689 to 1,027 s each on 16 vCPUs (AMD EPYC, Intel Xeon).", "a search by a learned potential (OrbMol-v2, with a cheap continuum), with single points and forces by B3LYP-D4 in C-PCM water in PySCF (32 atoms): 903 s on 16 vCPUs (Intel Xeon).", "def2-TZVPD single points in PySCF, in four functionals in SMD water, and in ωB97M-V also in C-PCM and a vacuum (26 atoms): 701 s on 8 vCPUs (AMD EPYC).", "def2-TZVPD single points in PySCF, in three functionals in SMD water, 4 runs (56 to 62 atoms): 642 to 1,280 s each on 32 vCPUs (AMD EPYC, Intel Xeon).", "relaxation with outer waters by B3LYP-D4 in C-PCM water, in PySCF, 4 runs (62 atoms): 663 to 1,319 s each on 32 vCPUs (AMD EPYC)."]}